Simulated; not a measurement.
{"formula": "Rb3LaAc2Se6", "space_group": "C2/m", "property": "electric field gradients and quadrupole couplings", "method": {"name": "r²SCAN+rVV10", "program": "dft", "known_error": "In our tests on 74 crystals, 83 quadrupole couplings of various elements lay typically 10% from the measured ones, and within 25% four times in five, though small ones can be far off."}, "notes": ["The gradients are for atoms at rest. Vzz is the tensor's principal value of largest size. A coupling is the size of eQVzz/h, for the isotope's tabulated quadrupole moment Q (Stone, IAEA, INDC(NDS)-0833, 2021). A site's number counts its element's sites in the structure's order.", "We haven't compared a gradient at Ac with measurement, so the known error doesn't cover it.", "The values leave out spin–orbit coupling.", "The remaining notes are on the crystal's structure and ground state.", "The gap in r²SCAN+rVV10 is typically 20 to 30% too narrow, by our tests.", "With spin–orbit coupling a gap in r²SCAN+rVV10 is usually too narrow, so it needn't be nearer the real one than the gap without."], "caution": "Some of these results are doubtful; see the notes after them.", "values": {"sites": {"Rb1": {"Vzz_1e21_V_per_m2": -2.91, "asymmetry": 0.41, "isotope": "87Rb", "quadrupole_coupling_size_MHz": 9.41, "highest_NQR_line_MHz": 4.83}, "Rb2": {"Vzz_1e21_V_per_m2": -3.13, "asymmetry": 0.2, "isotope": "87Rb", "quadrupole_coupling_size_MHz": 10.1, "highest_NQR_line_MHz": 5.08}, "La": {"Vzz_1e21_V_per_m2": 4.38, "asymmetry": 0.13, "Vzz_axis": "at 67° to its shortest bond (to Se)", "isotope": "139La", "quadrupole_coupling_size_MHz": 21.8, "highest_NQR_line_MHz": 4.66}, "Ac": {"Vzz_1e21_V_per_m2": 10.7, "asymmetry": 0.14}, "Se1": {"Vzz_1e21_V_per_m2": 1.19, "asymmetry": 0.81}, "Se2": {"Vzz_1e21_V_per_m2": -0.46, "asymmetry": 0.35}, "Se3": {"Vzz_1e21_V_per_m2": -1.41, "asymmetry": 0.3}}}, "structure": {"cell": {"a": 20.514, "b": 4.533, "c": 9.479, "beta": 106.84}, "sites": [["Rb", "2a", 0, 0, 0], ["Rb", "4i", 0.333, 0, 0.6657], ["La", "2c", 0, 0, 0.5], ["Ac", "4i", 0.3346, 0, 0.1687], ["Se", "4i", 0.1549, 0, 0.6009], ["Se", "4i", 0.1752, 0, 0.0628], ["Se", "4i", 0.4928, 0, 0.28]], "relaxed_in": "r²SCAN+rVV10", "starting_structure": "a calculated one from the Alexandria database"}, "ground_state": {"method": "r²SCAN+rVV10", "program": "dft", "energy_above_hull_meV_per_atom": 3, "magnetic_order": "none"}, "notes_on_the_results": {"notes": ["Where the asymmetry is near 1, Vzz's sign and axis say little."]}, "run_times": {"this_property": ["r²SCAN+rVV10 single point with electric field gradients (12 atoms, 96 k-points): 22 s on 16 vCPUs (Intel Xeon)."]}}